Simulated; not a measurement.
{"material": "AlN with Ca on 16.7% of the cation sites and Si on 16.7% of the cation sites, as a (0001) film at -1% biaxial strain", "wanted": "its permittivity, stiffness and piezoelectric constants", "series": ["AlN with 8 X on cation sites and 8 Si on cation sites, in a cell of 48 formula units, as a film at -1% strain: the element X changes", "AlN with 8 Ca on cation sites and 8 X on cation sites, in a cell of 48 formula units, as a film at -1% strain: the element X changes", "AlN with n Ca on cation sites and n Si on cation sites, in a cell of 48 formula units, as a film at -1% strain: the number n changes", "AlN with 8 Ca on cation sites and 8 Si on cation sites, in a cell of 48 formula units, as a film: the strain changes"], "method": "Plane-wave PAW DFT in our DFT code, at 0 K, in a neutral periodic cell of 48 formula units, Al32Ca8Si8N48, with a smooth cutoff centred at 570 eV (510 in HSE06). Structures were searched with the learned potential PET-MAD, and relaxed on the forces of r²SCAN+rVV10. The cations are in one fixed quasi-random arrangement. The film is a bulk cell with no surfaces, whose plane is held at this strain from the same composition's stress-free wurtzite phase (positive is tensile). Its height is free. Values in r²SCAN, PBEsol and LDA are each relaxed again in that functional, on its own lattice. Gaps are between the last filled and the first empty level on four k-points that include Γ, after a search for lower electronic states, and HSE06's are on the r²SCAN+rVV10 structures. Optical permittivities and Born charges are by perturbation theory, on k-points that our DFT code refines. The ions' harmonic response, the stiffness and the Berry phases are by finite differences on the k-point (¼, ¼, ¼).", "definitions": "Permittivities are relative and at fixed strain, stiffnesses are at fixed field, and piezoelectric constants are the proper ones. All are those of one domain, with no part from moving walls, hopping defects or a change of phase. Axis 3 is c, from a cation to the anion that it bonds along c, and the tensors are averaged about it. d33f = e33/C33 and e31f = e31 − e33·C13/C33 are a clamped film's, kt² = e33²/(e33² + ε₀·ε33·C33), and the sound speed is the longitudinal one at open circuit. Stiffnesses are the slopes of the stress in the strained state, and C13 is that of σ3. The effective polar frequency is that at which one vibration with all the Born charges' strength would give the ions' part of the permittivity. The shifts are means along axis 3, for a field or a strain along it, and linearity is tested only there. Coordinations are Hoppe's effective ones.", "known_errors": ["Mean errors of r²SCAN+rVV10 against measurements at room temperature, with marks that were set beforehand: undoped wurtzites' stiffness, 5% on 15 values (mark 10%); undoped wurtzites' piezoelectric constants, 17% on 6 values (mark 20%); undoped wurtzites' static permittivity, 8% on 5 values (mark 15%); AlScN's stiffness, 5% on 14 values (mark 10%) and 8% on 6 changes with doping (mark 50%); AlScN's piezoelectric constants e, 10% on 11 values (mark 20%) and 22% on 2 changes with doping (mark 50%); AlScN's piezoelectric constants d, 13% on 7 values (mark 30%); d33 in wurtzite alloys other than AlScN, 57% on 4 values (mark 30%), which misses; their gain in d33, 37% on 6 changes with doping (mark 50%); AlN alloys' coupling, 36% on 7 values (mark 30%) and 65% on 2 changes with doping (mark 50%), which misses; AlN alloys' sound speed, 6% on 5 values (mark 7%) and 20% on 3 changes with doping (mark 50%); AlN alloys' static permittivity, 19% on 8 values (mark 20%); wurtzites' optical permittivity, 12% on 11 values (mark 10%) and 37% on 5 changes with doping (mark 50%), which misses.", "For AlN and its alloys alone, the sizes were off by these amounts: static permittivity −35 to +15% (9 values); constants e −13 to +24% (14 values); constants d −22 to +28% (9 values); coupling −4 to +94% (7 values); stiffness −16 to +14% (19 values); optical permittivity −6 to −3% (3 values).", "Most alloys' measured values are films' or resonators', and laboratories differ by up to about half, so that error may not all be the method's. Strained films, GaN's piezoelectric constants and hosts other than AlN, GaN and ZnO weren't checked against measurements.", "Against denser k-meshes, in three alloys, the semilocal permittivities, stiffnesses and e33 moved by 0.2% at most, and the shears' e by under 2%.", "In 8 polar cells VASP, along our DFT code's patterns of shifts, differed on average by 12.6% in the ions' part of ε33, 1.2% in e33 and 0.3% in C33.", "In 12 nitride alloys, the standard deviation between two or three quasi-random arrangements was 0 to 8% in e33, 1 to 12% in d33f and 0 to 5% in ε33."], "doubts": ["Some of these results are doubtful; see the notes after them."], "phases": {"wurtzite": {"static_permittivity_33": {"r²SCAN+rVV10": 10.95, "r²SCAN": 11.58, "PBEsol": 11.49, "LDA": 11.03}, "static_permittivity_11": {"r²SCAN+rVV10": 8.91, "r²SCAN": 8.92, "PBEsol": 9.5, "LDA": 9.3}, "optical_permittivity_33": {"r²SCAN+rVV10": 4.62, "r²SCAN": 4.59, "PBEsol": 5.05, "LDA": 4.96}, "optical_permittivity_11": {"r²SCAN+rVV10": 4.47, "r²SCAN": 4.45, "PBEsol": 4.88, "LDA": 4.81}, "e33_C_per_m2": {"r²SCAN+rVV10": 0.83, "r²SCAN": 0.56, "PBEsol": 0.99, "LDA": 1.14}, "e31_C_per_m2": {"r²SCAN+rVV10": -0.67, "r²SCAN": -0.7, "PBEsol": -0.68, "LDA": -0.7}, "e15_C_per_m2": {"r²SCAN+rVV10": -0.44, "r²SCAN": -0.42, "PBEsol": -0.46, "LDA": -0.48}, "d33f_pm_per_V": {"r²SCAN+rVV10": 2.67, "r²SCAN": 1.85, "PBEsol": 3.39, "LDA": 3.68}, "e31f_C_per_m2": {"r²SCAN+rVV10": -0.95, "r²SCAN": -0.89, "PBEsol": -1.03, "LDA": -1.1}, "thickness_coupling_kt2_percent": {"r²SCAN+rVV10": 2.2, "r²SCAN": 1.0, "PBEsol": 3.2, "LDA": 4.1}, "C33_GPa": {"r²SCAN+rVV10": 312, "r²SCAN": 301, "PBEsol": 293, "LDA": 310}, "C11_GPa": {"r²SCAN+rVV10": 327, "r²SCAN": 326, "PBEsol": 305, "LDA": 320}, "C12_GPa": {"r²SCAN+rVV10": 140, "r²SCAN": 137, "PBEsol": 135, "LDA": 143}, "C13_GPa": {"r²SCAN+rVV10": 103, "r²SCAN": 98, "PBEsol": 102, "LDA": 110}, "C44_GPa": {"r²SCAN+rVV10": 88, "r²SCAN": 89, "PBEsol": 81, "LDA": 85}, "sound_speed_along_c_km_per_s": {"r²SCAN+rVV10": 9.86, "r²SCAN": 9.65, "PBEsol": 9.63, "LDA": 9.83}, "gap_eV": {"r²SCAN+rVV10": 2.99, "r²SCAN": 3.0, "PBEsol": 2.43, "LDA": 2.64, "HSE06": 3.75}, "lattice_constants_A": {"r²SCAN+rVV10": [3.149, 5.112], "r²SCAN": [3.154, 5.12], "PBEsol": [3.156, 5.116], "LDA": [3.13, 5.072]}, "what_explains_them_in_r²SCAN+rVV10": {"c_over_a": 1.623, "mean_u": 0.3804, "least_and_most_buckling_of_a_column_A": [0.21, 0.78], "volume_per_cation_site_A3": 21.95, "density_g_per_cm3": 3.28, "by_element": {"Al": {"coordination": 3.8, "bond_A": 1.885, "bader_charge_e": 2.49, "born_charge_11_33_e": [2.58, 2.7], "shift_against_N_pm_per_MV_per_cm": 0.29, "shift_against_N_pm_per_percent_of_strain": 0.49}, "Ca": {"coordination": 4.0, "bond_A": 2.244, "bader_charge_e": 1.42, "born_charge_11_33_e": [2.21, 2.21], "shift_against_N_pm_per_MV_per_cm": 0.32, "shift_against_N_pm_per_percent_of_strain": 2.0}, "Si": {"coordination": 3.8, "bond_A": 1.766, "bader_charge_e": 3.13, "born_charge_11_33_e": [3.1, 3.17], "shift_against_N_pm_per_MV_per_cm": 0.21, "shift_against_N_pm_per_percent_of_strain": 0.38}, "N": {"coordination": 3.3, "bond_A": 1.862, "bader_charge_e": -2.42, "born_charge_11_33_e": [-2.61, -2.7]}}, "mean_stress_in_the_plane_GPa": -3.9, "effective_polar_frequency_11_33_per_cm": [609, 527], "ions'_part_of_the_permittivity_33": {"linear": 6.33, "between fields of ±1 MV/cm": 6.35}, "with_the_ions_clamped": {"e33_C_per_m2": -0.5, "C33_GPa": 444}, "ions'_part_of_e33_C_per_m2": {"linear": 1.34, "between strains of ±0.5%": 1.31}}}}, "changes": {"from": "AlN with Ca on 16.7% of the cation sites and Si on 16.7% of the cation sites, as a (0001) film at 0% biaxial strain", "the wurtzite phase's static permittivity along c": {"r²SCAN+rVV10": 0.07, "r²SCAN": 0.32, "PBEsol": -0.01, "LDA": -0.05, "methods_agree_on_the_sign": "too close to tell"}, "the wurtzite phase's e33, in C/m²": {"r²SCAN+rVV10": -0.21, "r²SCAN": -0.3, "PBEsol": -0.2, "LDA": -0.19, "methods_agree_on_the_sign": "yes"}, "the wurtzite phase's d33 with its plane clamped, in pm/V": {"r²SCAN+rVV10": -0.83, "r²SCAN": -1.1, "PBEsol": -0.92, "LDA": -0.86, "methods_agree_on_the_sign": "yes"}, "the wurtzite phase's thickness coupling kt², in %": {"r²SCAN+rVV10": -1.4, "r²SCAN": -1.5, "PBEsol": -1.6, "LDA": -1.7, "methods_agree_on_the_sign": "yes"}, "the wurtzite phase's C33, in GPa": {"r²SCAN+rVV10": 15, "r²SCAN": 11, "PBEsol": 17, "LDA": 18, "methods_agree_on_the_sign": "yes"}}, "r²SCAN+rVV10_structure_of_the_wurtzite_phase": {"cell_A": [[9.446, 0.0, 0.0], [0.0, 10.908, 0.0], [0.0, 0.0, 10.224]], "fractional_positions": {"Al": "0.9967 0.9997 0.9987; 0.1741 0.2461 0.0023; 0.0022 0.1564 0.2474; 0.9984 0.9984 0.4990; 0.1659 0.2568 0.5020; 0.0002 0.1689 0.7478; 0.1645 0.4202 0.7362; 0.9871 0.6667 0.2527; 0.1626 0.9126 0.2494; 0.9998 0.5012 0.5066; 0.9985 0.6646 0.7468; 0.1513 0.9063 0.7492; 0.3339 0.1586 0.2504; 0.4994 0.4205 0.2483; 0.5016 0.2579 0.4929; 0.3281 0.5022 0.0201; 0.5003 0.7299 0.0031; 0.5092 0.9165 0.2594; 0.5124 0.7499 0.4945; 0.5166 0.9024 0.7480; 0.8418 0.2573 0.9939; 0.6701 0.1679 0.2551; 0.6684 0.0038 0.5011; 0.8375 0.2478 0.4983; 0.6698 0.1771 0.7408; 0.8413 0.4173 0.7444; 0.6709 0.4945 0.0080; 0.8275 0.9172 0.2628; 0.6694 0.4992 0.4970; 0.8307 0.7532 0.5089; 0.6748 0.6621 0.7434; 0.8364 0.9285 0.7432", "Ca": "0.1579 0.4044 0.2463; 0.3335 0.9855 0.9848; 0.3309 0.9960 0.4994; 0.3389 0.1599 0.7423; 0.5093 0.4235 0.7652; 0.3374 0.6938 0.7548; 0.6544 0.0192 0.9922; 0.8211 0.7610 0.9829", "Si": "0.0010 0.4983 0.9990; 0.1625 0.7363 0.0064; 0.1474 0.7481 0.4955; 0.5023 0.2643 0.0130; 0.3336 0.6647 0.2536; 0.3260 0.4992 0.5047; 0.8326 0.4186 0.2481; 0.6699 0.6652 0.2603", "N": "0.9932 0.9904 0.1888; 0.1665 0.2148 0.1786; 0.0027 0.1655 0.4339; 0.1688 0.4278 0.4593; 0.0067 0.0068 0.6821; 0.1454 0.2619 0.6829; 0.0082 0.1691 0.9376; 0.1593 0.4192 0.9608; 0.9654 0.5095 0.1727; 0.1678 0.7380 0.1890; 0.9984 0.6630 0.4387; 0.1377 0.8907 0.4281; 0.9999 0.5032 0.6907; 0.1345 0.7544 0.6609; 0.0259 0.6454 0.9392; 0.1331 0.8786 0.9412; 0.3364 0.9872 0.2190; 0.5065 0.2510 0.1916; 0.3316 0.1954 0.4299; 0.4903 0.4331 0.4383; 0.3318 0.9549 0.7247; 0.5229 0.2497 0.6645; 0.3547 0.1950 0.9583; 0.4956 0.4199 0.9941; 0.3461 0.5178 0.2029; 0.5042 0.7351 0.2047; 0.3179 0.6668 0.4340; 0.5266 0.9045 0.4357; 0.3188 0.5033 0.6698; 0.5371 0.7506 0.6663; 0.3198 0.6647 0.9763; 0.5187 0.8732 0.9263; 0.6704 0.0040 0.2112; 0.8365 0.2647 0.1883; 0.6720 0.1732 0.4360; 0.8402 0.4164 0.4221; 0.6678 0.0082 0.6891; 0.8394 0.2533 0.6858; 0.6600 0.2193 0.9313; 0.8486 0.4251 0.9393; 0.6771 0.5047 0.2030; 0.8170 0.7479 0.2129; 0.6720 0.6605 0.4298; 0.8339 0.9169 0.4497; 0.7008 0.5087 0.6708; 0.8380 0.7545 0.6997; 0.6390 0.6352 0.9235; 0.8453 0.9472 0.9165"}}, "notes_on_the_results": {"doubts": ["The methods disagree widely on the wurtzite phase's d33 with its plane clamped, in pm/V: from 1.85 to 3.68."]}, "run_times": ["one phase's search with PET-MAD, and its r²SCAN+rVV10 relaxations in our DFT code, 2 runs (96 atoms): 177 to 257 s each on 8 vCPUs (AMD EPYC).", "one phase's r²SCAN+rVV10 relaxations in our DFT code as a clamped film, with starts and steps from PET-MAD (96 atoms): 117 s on 8 vCPUs (AMD EPYC).", "r²SCAN+rVV10 relaxations and responses to fields and strains, for 1 phase, in our DFT code (96 atoms): 1,226 s on 16 vCPUs (Intel Xeon).", "the phases relaxed again in r²SCAN, in our DFT code, with steps from PET-MAD (96 atoms): 69 s on 8 vCPUs (Intel Xeon).", "r²SCAN relaxations and responses to fields and strains, for 1 phase, in our DFT code (96 atoms): 1,080 s on 16 vCPUs (Intel Xeon).", "the phases relaxed again in PBEsol, in our DFT code, with steps from PET-MAD (96 atoms): 54 s on 8 vCPUs (Intel Xeon).", "PBEsol relaxations and responses to fields and strains, for 1 phase, in our DFT code (96 atoms): 468 s on 16 vCPUs (AMD EPYC).", "the phases relaxed again in LDA, in our DFT code, with steps from PET-MAD (96 atoms): 62 s on 8 vCPUs (Intel Xeon).", "LDA relaxations and responses to fields and strains, for 1 phase, in our DFT code (96 atoms): 254 s on 16 vCPUs (AMD EPYC).", "HSE06 single points in our DFT code, with a search for lower electronic states (96 atoms): 186 s on 16 vCPUs (Intel Xeon)."]}